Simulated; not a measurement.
{"formula": "Ni2FeSnO6", "space_group": "R3", "property": "a calculation that gave no result", "of": {"calculation": "a sum over the Fermi surface"}, "method": {"name": "a sum over the Fermi surface, for the crystal as relaxed in r²SCAN+U (U = 2.4 eV on Ni and 2.5 eV on Fe)", "program": "dft"}, "notes": ["The remaining notes are on the crystal's structure and ground state.", "r²SCAN+U can choose the wrong magnetic order, or give one to a crystal that really has none."], "caution": "The crystal's structure or ground state is in some doubt; see the notes after the results.", "structure": {"cell": {"a": 5.102, "c": 13.771}, "sites": [["Ni", "3a", 0, 0, 0], ["Ni", "3a", 0, 0, 0.4993], ["Fe", "3a", 0, 0, 0.2044], ["Sn", "3a", 0, 0, 0.7025], ["O", "9b", 0.0062, 0.6979, 0.5968], ["O", "9b", 0.0112, 0.3042, 0.0975]], "relaxed_in": "r²SCAN+U (U = 2.4 eV on Ni and 2.5 eV on Fe)", "starting_structure": "a calculated one from the Alexandria database"}, "ground_state": {"method": "r²SCAN+U", "program": "dft", "energy_above_hull_meV_per_atom": 70, "magnetic_order": "ferrimagnetic"}, "notes_on_the_results": {"notes": ["The sums over the Fermi surface didn't settle. Its pockets are too small for the densest k-meshes that were used.", "The remaining notes are on the crystal's structure and ground state.", "The crystal comes out as a metal with its U, which suits insulators: a U favours moments, and an order of charges or orbitals that would open a gap can be missed."]}, "run_times": {"this_calculation": ["r²SCAN+U single point with band energies, 19 runs (10 atoms, 10×10×10 k-mesh, spin-polarised): from 27 s (bands at 125 k-points) to 53 s (bands at 735 k-points) on 16 vCPUs (AMD EPYC), summing to 14 min.", "BoltzTraP2, band interpolation and Boltzmann transport, 4 runs (10 atoms, 3 bands): from 4 s (125 irreducible k-points) to 71 s (2,940 irreducible k-points) on 4 vCPUs (AMD EPYC), summing to 87 s.", "BoltzTraP2, band interpolation and Boltzmann transport (10 atoms, 3 bands, 8,455 irreducible k-points): 4.7 min on 32 vCPUs (AMD EPYC).", "Together these used 6.2 vCPU-hours."]}}